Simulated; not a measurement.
{"formula": "BaTi(PO4)2", "space_group": "P-3m1", "property": "band gap under pressure", "method": {"name": "r²SCAN, from cells of slightly less and more volume with the shape and atoms relaxed, at 0 K", "program": "dft", "known_error": "In our tests of r²SCAN on nine mostly stiff crystals without moments, the gap's dE/d ln V was on average 1.0 eV from the measured one and its dE/dP 7 meV per GPa, though a soft crystal's error per GPa can be many times that."}, "notes": ["The remaining notes are on the crystal's structure and ground state.", "The gap in r²SCAN is typically 20 to 30% too narrow, by our tests."], "caution": "Some of these results are doubtful; see the notes after them.", "values": {"gap_slope_with_pressure_meV_per_GPa": 13.9, "gap_slope_with_log_volume_eV": -0.97, "least_direct_gap_slope_with_log_volume_eV": -1.46, "hydrostatic_bulk_modulus_GPa": 69.7}, "structure": {"cell": {"a": 5.155, "c": 7.361}, "sites": [["Ba", "1a", 0, 0, 0], ["Ti", "1b", 0, 0, 0.5], ["P", "2d", "1/3", "2/3", 0.2683], ["O", "2d", "1/3", "2/3", 0.0636], ["O", "6i", 0.1714, 0.8286, 0.3404]], "relaxed_in": "r²SCAN", "starting_structure": "a calculated one from the Alexandria database"}, "ground_state": {"method": "r²SCAN", "program": "dft", "energy_above_hull_meV_per_atom": 18, "band_gap_eV": 2.83, "magnetic_order": "none"}, "notes_on_the_results": {"notes": ["With 2% less and more volume (steps of 0.02 in ln V), and the shape and atoms relaxed, the pressure changes by +1.48 and −1.31 GPa, which is a bulk modulus of 69.7 GPa. Each 1% of volume changes a by 0.15% and c by 0.70%.", "The r²SCAN gap changes by +20 meV when squeezed and by −19 meV when stretched, so dE/d ln V is −0.97 eV and dE/dP is 13.9 meV per GPa.", "The least direct gap changes by +29 meV when squeezed and by −29 meV when stretched, so its dE/d ln V is −1.46 eV and its dE/dP is 20.9 meV per GPa.", "A slope of under 1 eV in the volume is within the method's error, so even its sign is unsure.", "The remaining notes are on the crystal's structure and ground state.", "The crystal lies 18 meV per atom above another structure of this formula, one from the Materials Project in space group C2/m."]}, "run_times": {"this_property": ["r²SCAN relaxation in a fixed cell, 5 runs (12 atoms, 245 k-points): from 5 s (3 steps) to 11 s (4 steps) on 16 vCPUs, summing to 38 s.", "r²SCAN single point with band energies, 3 runs (12 atoms): from 10 s (72 k-points, bands at 25 k-points) to 10 s (75 k-points, bands at 24 k-points) on 4 vCPUs (Intel Xeon), summing to 30 s.", "Together these used 12 vCPU-minutes."]}}